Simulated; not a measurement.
{"material": "NbTe₂ on InGaP₂(110)", "family": "metallic compounds on III–V and II–VI semiconductors", "design": {"semiconductor": "InGaP2", "face": "(110)", "contact": "NbTe2"}, "name": "NbTe₂ on InGaP₂(110)", "semiconductor": "InGaP2", "semiconductor_face": "(110)", "contact": "NbTe2", "contact_structure": "relaxed from COD 2310357", "contact_space_group": "C2/m", "spin": "none, so any magnetic order is left out", "terminating_element": null, "segregated_element": null, "method": "Periodic cells of alternating semiconductor and contact, each with two interfaces and its own orientation of the contact, which takes the strain. The learned potential PET-MAD chose each cell's endings and arrangement. Our DFT code then relaxed all but the semiconductor's middle in r²SCAN (PAW, 480 eV). A barrier joins r²SCAN's Fermi level to the bulk's HSE06 band edges through the electrostatic potential in that middle, with spin–orbit coupling in the valence edge. It and the interface energy are means of the cell's two interfaces. The interface energy is against the bulk semiconductor and the strained contact, whose strain energy is the learned potential's, at the chemical potentials given, which are in the middle of any range that is left free, and against the pure element for any added atoms. That with no reservoir has each cell at the potentials that favour it least, of those that the two crystals allow with the difference between the two mixed elements held as given. A relaxation has settled once its forces are under 0.12 eV/Å and the next step promises under 0.03 eV, or once they are under 0.35 eV/Å and two steps have gained under 0.03 eV.", "check_against_measurements": {"summary": "This method failed its comparison with measurements on such contacts. Against 47 published barriers of cleanly laid contacts on III–V crystals, nearly all pure metals and two on an antimony-covered face, it was 0.30 eV off (root mean square), and 0.19 eV too low on average. The difference between two contacts on one crystal was 0.22 eV off, which is worse than the 0.17 eV of predicting none, though the difference between two semiconductors under one metal did beat that. These compounds, the ordered alloys and interface energies are unchecked. So these values are this method's, and aren't known to be a real contact's.", "properties": {}}, "notes": ["every interface is clean and at 0 K; the search lets the outer 3 to 4 Å of each crystal mix, which for a reactive metal can take up most or all of the contact, as that may be only 11 Å thick", "the search is short and can miss the lowest arrangement, and the barriers have no image lowering or band bending", "the k-mesh is shifted to leave out the zone's centre, so states at a band's very edge aren't sampled; a negative barrier means that the Fermi level lies in the band, and its size is rough", "VASP supplied the band edges' small steps from the k-mesh to the true extrema, and the spin–orbit shift", "the two mixed elements' chemical potentials differ as the energies of formation of InP and GaP do, or as nearly as the contact allows", "InGaP₂ is an ordered crystal, which stands for the alloy with equal parts"], "electron_barrier_eV": 1.09, "hole_barrier_eV": 0.64, "hse06_band_gap_eV": 1.73, "interface_energy_J_per_m2": 0.75, "interface_energy_with_no_reservoir_J_per_m2": 0.81, "values_are": "means over the cells", "cells_without_a_result": 0, "barrier_standard_error_eV": 0.1, "barrier_standard_error_is": "from the 0.14 eV by which such a contact's cells usually scatter", "chemical_potentials_against_the_elements_eV": {"In": -0.35, "Ga": -0.64, "P": -0.35, "Nb": -0.81, "Te": -0.4}, "cells": [{"contact_face": "(001)", "contact_strains_percent": [6.1, 3.1], "area_angstrom2": 91.5, "formula": "Ga24In28Nb21P52Te42", "electron_barrier_eV": 1.16, "hole_barrier_eV": 0.57, "interface_energy_J_per_m2": 0.8, "k_mesh": [4, 4, 1], "largest_force_eV_per_angstrom": 0.13, "relaxation_settled": true, "thickest_mixed_layer_angstrom": 0.0, "contact_atoms": 63, "contact_atoms_over_3.6_angstrom_from_the_semiconductors": 48, "structure_from_the_learned_potential": {"lattice_angstrom": [[8.004, 5.714, 0.0], [-8.004, 5.714, 0.0], [0.619, 3.819, 46.897]], "species": ["Te", "Te", "Nb", "Nb", "Nb", "Te", "Nb", "Te", "Te", "Nb", "Te", "Te", "Te", "Te", "Nb", "P", "P", "In", "P", "P", "In", "In", "In", "P", "P", "P", "Ga", "Ga", "P", "Ga", "Ga", "In", "In", "In", "In", "P", "P", "P", "P", "Ga", "P", "Ga", "P", "Ga", "P", "Ga", "P", "P", "In", "P", "In", "P", "In", "P", "In", "Ga", "P", "Ga", "P", "Ga", "P", "Ga", "P", "P", "In", "P", "In", "P", "In", "P", "In", "Ga", "P", "Ga", "P", "Ga", "P", "Ga", "P", "P", "In", "P", "In", "P", "In", "P", "In", "Ga", "P", "Ga", "P", "Ga", "P", "Ga", "P", "P", "P", "P", "P", "In", "In", "In", "In", "Ga", "Ga", "Ga", "P", "Ga", "P", "P", "P", "In", "In", "In", "P", "P", "In", "P", "P", "Nb", "Te", "Te", "Te", "Te", "Nb", "Te", "Te", "Nb", "Te", "Nb", "Nb", "Te", "Nb", "Te", "Te", "Te", "Te", "Te", "Te", "Te", "Te", "Te", "Te", "Nb", "Nb", "Nb", "Te", "Te", "Te", "Nb", "Nb", "Nb", "Te", "Te", "Te", "Nb", "Nb", "Nb", "Te", "Te", "Te", "Te", "Te", "Te", "Te", "Te", "Te"], "cartesian_positions_angstrom": [[4.571, 7.313, -17.809], [-3.122, 5.493, -17.477], [-5.258, 7.292, -17.198], [2.675, 5.097, -17.48], [2.7, 9.55, -17.435], [4.835, 3.422, -17.486], [4.201, 7.189, -15.24], [6.308, 5.512, -14.764], [-1.77, 3.343, -14.786], [-3.918, 5.144, -14.835], [2.035, 9.037, -14.814], [1.958, 5.554, -14.848], [-2.015, 7.327, -14.387], [-5.749, 7.325, -14.484], [4.154, 3.934, -14.783], [-3.988, 4.598, -12.129], [4.051, 4.281, -12.109], [-1.895, 8.524, -11.878], [-0.096, 10.294, -12.013], [0.058, 4.652, -12.017], [-1.938, 3.143, -11.9], [1.917, 3.02, -11.785], [1.957, 8.949, -11.698], [5.998, 7.056, -10.098], [2.031, 7.027, -10.054], [-6.031, 6.988, -9.983], [-3.985, 5.757, -10.046], [4.031, 5.712, -10.168], [-1.956, 6.977, -9.916], [-0.043, 11.405, -9.972], [0.04, 5.673, -9.936], [-2.02, 2.848, -8.032], [2.031, 2.863, -8.0], [-2.02, 8.596, -7.988], [2.023, 8.567, -8.008], [-4.001, 4.429, -8.021], [4.004, 4.458, -8.06], [0.001, 10.116, -7.968], [0.011, 4.382, -7.951], [-4.002, 5.714, -6.003], [2.001, 7.021, -6.003], [8.004, 5.714, -6.003], [-2.001, 7.021, -6.003], [0.0, 5.714, -6.003], [6.003, 7.021, -6.003], [4.002, 5.714, -6.003], [-6.003, 7.021, -6.003], [-4.002, 4.406, -4.002], [2.001, 8.57, -4.002], [0.0, 10.119, -4.002], [-2.001, 8.57, -4.002], [0.0, 4.406, -4.002], [-2.001, 2.857, -4.002], [4.002, 4.406, -4.002], [2.001, 2.857, -4.002], [-4.002, 5.714, -2.001], [2.001, 7.021, -2.001], [8.004, 5.714, -2.001], [-2.001, 7.021, -2.001], [0.0, 5.714, -2.001], [6.003, 7.021, -2.001], [4.002, 5.714, -2.001], [-6.003, 7.021, -2.001], [-4.002, 4.406, 0.0], [2.001, 8.57, 0.0], [0.0, 10.119, 0.0], [-2.001, 8.57, 0.0], [0.0, 4.406, 0.0], [-2.001, 2.857, 0.0], [4.002, 4.406, 0.0], [2.001, 2.857, 0.0], [-4.002, 5.714, 2.001], [2.001, 7.021, 2.001], [8.004, 5.714, 2.001], [-2.001, 7.021, 2.001], [0.0, 5.714, 2.001], [6.003, 7.021, 2.001], [4.002, 5.714, 2.001], [-6.003, 7.021, 2.001], [-4.002, 4.406, 4.002], [2.001, 8.57, 4.002], [0.0, 10.119, 4.002], [-2.001, 8.57, 4.002], [0.0, 4.406, 4.002], [-2.001, 2.857, 4.002], [4.002, 4.406, 4.002], [2.001, 2.857, 4.002], [-4.002, 5.714, 6.003], [2.001, 7.021, 6.003], [8.004, 5.714, 6.003], [-2.001, 7.021, 6.003], [0.0, 5.714, 6.003], [6.003, 7.021, 6.003], [4.002, 5.714, 6.003], [-6.003, 7.021, 6.003], [-0.012, 4.377, 7.948], [0.002, 10.111, 7.964], [-4.005, 4.452, 8.058], [4.004, 4.423, 8.02], [-2.02, 8.561, 8.011], [2.019, 8.589, 7.993], [-2.032, 2.857, 8.004], [2.019, 2.846, 8.032], [-0.042, 5.665, 9.936], [0.042, 11.393, 9.972], [-4.034, 5.704, 10.161], [1.956, 6.968, 9.921], [3.983, 5.749, 10.046], [6.032, 6.977, 9.982], [-2.031, 7.015, 10.053], [-6.0, 7.046, 10.092], [-1.961, 8.934, 11.698], [-1.918, 3.002, 11.79], [1.933, 3.132, 11.895], [-0.063, 4.639, 12.014], [0.096, 10.278, 12.01], [1.893, 8.508, 11.888], [-4.049, 4.272, 12.106], [3.987, 4.585, 12.125], [-4.169, 3.912, 14.759], [5.735, 7.294, 14.477], [2.003, 7.298, 14.39], [-1.967, 5.53, 14.851], [-2.034, 9.003, 14.8], [3.913, 5.104, 14.833], [1.754, 3.314, 14.777], [-6.316, 5.488, 14.767], [-4.207, 7.181, 15.243], [-4.83, 3.404, 17.474], [-2.714, 9.511, 17.414], [-2.669, 5.074, 17.487], [3.118, 5.466, 17.469], [5.255, 7.262, 17.196], [-0.878, 7.315, 17.991], [-0.618, 11.183, 17.844], [-0.601, 3.376, 17.831], [-4.589, 7.288, 17.81], [5.143, 7.288, 20.143], [-3.03, 5.42, 20.329], [-3.01, 9.201, 20.292], [0.966, 1.604, 20.718], [1.138, 5.436, 20.692], [1.146, 9.165, 20.705], [-0.898, 7.304, 20.909], [-0.934, 10.943, 20.831], [-0.944, 3.664, 20.798], [-1.788, 7.289, 23.438], [6.215, 5.45, 23.36], [-1.89, 3.493, 23.34], [0.306, 1.756, 23.447], [0.292, 5.262, 23.431], [0.306, 9.228, 23.447], [2.385, 7.283, 23.561], [-5.61, 5.459, 23.458], [2.492, 3.524, 23.514], [1.585, 7.542, 26.122], [-6.49, 5.44, 25.994], [1.536, 3.377, 26.047], [-0.529, 1.593, 26.192], [-0.346, 5.439, 26.161], [-0.52, 9.283, 26.196], [-4.381, 7.337, 26.596], [3.471, 5.431, 26.751], [-4.344, 3.564, 26.56], [1.215, 7.226, 29.072], [-6.513, 5.445, 28.911], [1.227, 3.608, 29.038]]}, "structure_relaxed_in_r2scan": {"lattice_angstrom": [[8.004, 5.714, 0.0], [-8.004, 5.714, 0.0], [0.054, 4.255, 46.884]], "species": ["Te", "Te", "Nb", "Nb", "Nb", "Te", "Nb", "Te", "Te", "Nb", "Te", "Te", "Te", "Te", "Nb", "P", "P", "In", "P", "P", "In", "In", "In", "P", "P", "P", "Ga", "Ga", "P", "Ga", "Ga", "In", "In", "In", "In", "P", "P", "P", "P", "Ga", "P", "Ga", "P", "Ga", "P", "Ga", "P", "P", "In", "P", "In", "P", "In", "P", "In", "Ga", "P", "Ga", "P", "Ga", "P", "Ga", "P", "P", "In", "P", "In", "P", "In", "P", "In", "Ga", "P", "Ga", "P", "Ga", "P", "Ga", "P", "P", "In", "P", "In", "P", "In", "P", "In", "Ga", "P", "Ga", "P", "Ga", "P", "Ga", "P", "P", "P", "P", "P", "In", "In", "In", "In", "Ga", "Ga", "Ga", "P", "Ga", "P", "P", "P", "In", "In", "In", "P", "P", "In", "P", "P", "Nb", "Te", "Te", "Te", "Te", "Nb", "Te", "Te", "Nb", "Te", "Nb", "Nb", "Te", "Nb", "Te", "Te", "Te", "Te", "Te", "Te", "Te", "Te", "Te", "Te", "Nb", "Nb", "Nb", "Te", "Te", "Te", "Nb", "Nb", "Nb", "Te", "Te", "Te", "Nb", "Nb", "Nb", "Te", "Te", "Te", "Te", "Te", "Te", "Te", "Te", "Te"], "cartesian_positions_angstrom": [[4.646, 7.118, -17.757], [-3.09, 5.375, -17.436], [-5.328, 7.158, -17.906], [2.678, 4.846, -17.844], [2.726, 9.454, -17.558], [4.813, 3.28, -17.349], [4.152, 7.101, -15.231], [6.295, 5.379, -14.783], [-1.76, 3.156, -14.717], [-3.899, 4.927, -14.856], [1.977, 8.892, -14.91], [1.969, 5.326, -15.065], [-2.035, 7.204, -14.425], [-5.663, 7.216, -14.621], [4.157, 3.863, -14.379], [-3.994, 4.554, -12.098], [3.987, 4.321, -11.99], [-1.871, 8.517, -11.945], [-0.074, 10.272, -12.027], [0.048, 4.628, -12.041], [-1.941, 3.134, -11.819], [1.84, 2.885, -11.971], [1.965, 8.911, -11.688], [6.006, 7.017, -10.066], [2.011, 7.007, -10.037], [-6.036, 6.994, -10.026], [-4.005, 5.75, -10.054], [4.015, 5.731, -10.005], [-1.973, 6.98, -9.967], [-0.029, 11.37, -9.978], [0.036, 5.643, -9.962], [-2.023, 2.849, -8.023], [2.001, 2.845, -8.025], [-2.001, 8.571, -8.005], [2.022, 8.57, -8.005], [-4.003, 4.431, -8.03], [4.0, 4.41, -8.015], [0.002, 10.109, -7.967], [-0.001, 4.384, -7.958], [-4.002, 5.714, -6.003], [2.001, 7.021, -6.003], [8.004, 5.714, -6.003], [-2.001, 7.021, -6.003], [0.0, 5.714, -6.003], [6.003, 7.021, -6.003], [4.002, 5.714, -6.003], [-6.003, 7.021, -6.003], [-4.002, 4.406, -4.002], [2.001, 8.57, -4.002], [0.0, 10.119, -4.002], [-2.001, 8.57, -4.002], [0.0, 4.406, -4.002], [-2.001, 2.857, -4.002], [4.002, 4.406, -4.002], [2.001, 2.857, -4.002], [-4.002, 5.714, -2.001], [2.001, 7.021, -2.001], [8.004, 5.714, -2.001], [-2.001, 7.021, -2.001], [0.0, 5.714, -2.001], [6.003, 7.021, -2.001], [4.002, 5.714, -2.001], [-6.003, 7.021, -2.001], [-4.002, 4.406, 0.0], [2.001, 8.57, 0.0], [0.0, 10.119, 0.0], [-2.001, 8.57, 0.0], [0.0, 4.406, 0.0], [-2.001, 2.857, 0.0], [4.002, 4.406, 0.0], [2.001, 2.857, 0.0], [-4.002, 5.714, 2.001], [2.001, 7.021, 2.001], [8.004, 5.714, 2.001], [-2.001, 7.021, 2.001], [0.0, 5.714, 2.001], [6.003, 7.021, 2.001], [4.002, 5.714, 2.001], [-6.003, 7.021, 2.001], [-4.002, 4.406, 4.002], [2.001, 8.57, 4.002], [0.0, 10.119, 4.002], [-2.001, 8.57, 4.002], [0.0, 4.406, 4.002], [-2.001, 2.857, 4.002], [4.002, 4.406, 4.002], [2.001, 2.857, 4.002], [-4.002, 5.714, 6.003], [2.001, 7.021, 6.003], [8.004, 5.714, 6.003], [-2.001, 7.021, 6.003], [0.0, 5.714, 6.003], [6.003, 7.021, 6.003], [4.002, 5.714, 6.003], [-6.003, 7.021, 6.003], [0.004, 4.387, 7.959], [0.003, 10.105, 7.962], [-4.001, 4.41, 8.011], [4.001, 4.431, 8.037], [-2.021, 8.573, 8.0], [2.005, 8.568, 8.005], [-1.998, 2.849, 8.02], [2.022, 2.842, 8.031], [-0.027, 5.65, 9.962], [0.028, 11.358, 9.978], [-4.016, 5.725, 10.003], [1.981, 6.989, 9.979], [4.008, 5.749, 10.067], [6.044, 6.984, 10.012], [-2.016, 7.004, 10.031], [-6.007, 7.013, 10.081], [-1.986, 8.92, 11.657], [-1.819, 2.901, 11.92], [1.957, 3.124, 11.849], [-0.028, 4.629, 12.037], [0.049, 10.262, 12.029], [1.874, 8.538, 11.95], [-3.96, 4.309, 11.972], [3.992, 4.572, 12.13], [-4.185, 3.974, 14.382], [5.665, 7.283, 14.644], [2.041, 7.294, 14.466], [-1.961, 5.457, 14.95], [-1.953, 9.048, 15.032], [3.944, 5.043, 14.938], [1.808, 3.273, 14.758], [-6.271, 5.537, 14.709], [-4.115, 7.224, 15.275], [-4.72, 3.297, 17.361], [-2.578, 9.484, 17.855], [-2.647, 4.906, 17.62], [3.14, 5.376, 17.521], [5.438, 7.068, 17.846], [-0.81, 7.252, 18.039], [-0.363, 11.061, 17.69], [-0.459, 3.293, 17.699], [-4.583, 7.202, 17.803], [4.36, 7.283, 20.408], [-3.036, 5.388, 20.309], [-3.476, 9.329, 20.476], [0.893, 1.535, 20.6], [0.438, 5.392, 20.903], [0.828, 9.393, 20.792], [-1.206, 7.714, 20.809], [-1.442, 11.306, 20.236], [-1.382, 3.06, 20.356], [-2.074, 7.424, 23.418], [6.005, 5.318, 23.167], [-1.62, 3.581, 23.107], [0.057, 1.251, 23.23], [0.21, 5.869, 23.707], [0.213, 9.135, 23.637], [2.399, 7.437, 23.641], [-5.692, 5.402, 23.527], [1.874, 3.584, 23.771], [1.493, 7.404, 26.399], [-6.572, 5.125, 26.136], [1.568, 4.116, 26.529], [-0.252, 1.783, 25.975], [-0.742, 5.601, 26.267], [-0.741, 9.256, 26.232], [-4.78, 7.504, 26.62], [3.791, 5.695, 26.454], [-4.335, 3.555, 26.433], [0.572, 7.464, 29.092], [-7.028, 5.693, 28.821], [0.575, 3.847, 29.151]]}}, {"contact_face": "(100)", "contact_strains_percent": [2.0, -5.6], "area_angstrom2": 68.6, "formula": "Ga18In22Nb12P38Te25", "electron_barrier_eV": 1.03, "hole_barrier_eV": 0.71, "interface_energy_J_per_m2": 0.7, "rough_electron_barriers_at_the_semiconductors_upper_and_lower_faces_from_the_field_in_its_middle_eV": [0.9, 1.15], "k_mesh": [4, 4, 1], "largest_force_eV_per_angstrom": 0.064, "relaxation_settled": true, "thickest_mixed_layer_angstrom": 0.9, "contact_atoms": 37, "contact_atoms_over_3.6_angstrom_from_the_semiconductors": 28, "structure_from_the_learned_potential": {"lattice_angstrom": [[4.002, 5.714, 0.0], [-8.004, 5.714, 0.0], [-2.451, 1.184, 42.683]], "species": ["Te", "Te", "Nb", "Nb", "Te", "In", "Te", "Te", "In", "P", "P", "In", "In", "P", "P", "Ga", "Ga", "P", "P", "Ga", "In", "In", "In", "P", "P", "P", "Ga", "P", "Ga", "P", "Ga", "P", "P", "In", "P", "In", "P", "In", "Ga", "P", "Ga", "P", "Ga", "P", "P", "In", "P", "In", "P", "In", "Ga", "P", "Ga", "P", "Ga", "P", "P", "In", "P", "In", "P", "In", "Ga", "P", "Ga", "P", "Ga", "P", "P", "P", "P", "In", "In", "In", "Ga", "Ga", "P", "Ga", "P", "P", "P", "In", "In", "Te", "P", "In", "Nb", "Te", "Nb", "Te", "Te", "Te", "Te", "Nb", "Nb", "Te", "Te", "Nb", "Nb", "Te", "Te", "Te", "Te", "Te", "Te", "Te", "Te", "Nb", "Nb", "Te", "Te", "Nb", "Nb", "Te", "Te"], "cartesian_positions_angstrom": [[-3.196, 5.092, -16.181], [-1.099, 7.938, -16.184], [-0.828, 3.754, -16.041], [0.938, 6.113, -16.004], [1.918, 3.397, -15.147], [-7.19, 5.236, -14.706], [-1.349, 1.682, -14.182], [-0.784, 5.684, -13.738], [-5.946, 8.754, -12.254], [-4.006, 4.544, -12.188], [-3.893, 10.172, -12.053], [-2.156, 2.928, -11.796], [-1.891, 8.746, -11.674], [-0.034, 4.362, -11.753], [-5.989, 7.093, -10.207], [-4.047, 5.671, -10.096], [-3.942, 11.425, -10.038], [2.017, 6.974, -9.945], [-2.014, 6.96, -9.954], [0.013, 5.732, -9.847], [-5.969, 8.533, -8.081], [-2.018, 2.869, -7.986], [-2.011, 8.584, -7.977], [-4.018, 4.433, -8.025], [-3.994, 10.142, -8.01], [0.017, 4.361, -7.938], [-4.002, 5.714, -6.003], [-2.001, 7.021, -6.003], [4.002, 5.714, -6.003], [-6.003, 7.021, -6.003], [0.0, 5.714, -6.003], [2.001, 7.021, -6.003], [-4.002, 4.406, -4.002], [-2.001, 8.57, -4.002], [-4.002, 10.119, -4.002], [2.001, 2.857, -4.002], [0.0, 4.406, -4.002], [-2.001, 2.857, -4.002], [-4.002, 5.714, -2.001], [-2.001, 7.021, -2.001], [4.002, 5.714, -2.001], [-6.003, 7.021, -2.001], [0.0, 5.714, -2.001], [2.001, 7.021, -2.001], [-4.002, 4.406, 0.0], [-2.001, 8.57, 0.0], [-4.002, 10.119, 0.0], [2.001, 2.857, 0.0], [0.0, 4.406, 0.0], [-2.001, 2.857, 0.0], [-4.002, 5.714, 2.001], [-2.001, 7.021, 2.001], [4.002, 5.714, 2.001], [-6.003, 7.021, 2.001], [0.0, 5.714, 2.001], [2.001, 7.021, 2.001], [-4.002, 4.406, 4.002], [-2.001, 8.57, 4.002], [-4.002, 10.119, 4.002], [2.001, 2.857, 4.002], [0.0, 4.406, 4.002], [-2.001, 2.857, 4.002], [-4.002, 5.714, 6.003], [-2.001, 7.021, 6.003], [4.002, 5.714, 6.003], [-6.003, 7.021, 6.003], [0.0, 5.714, 6.003], [2.001, 7.021, 6.003], [-0.016, 4.366, 7.92], [-3.998, 10.132, 7.998], [-4.003, 4.398, 8.04], [-5.995, 8.596, 7.964], [-2.021, 2.82, 8.039], [-2.002, 8.562, 8.052], [-0.019, 5.604, 9.915], [-3.983, 11.518, 9.928], [-5.972, 7.026, 9.934], [-4.002, 5.716, 10.051], [-1.973, 6.978, 10.04], [1.948, 7.0, 10.092], [-0.013, 4.472, 11.937], [-2.115, 3.066, 11.957], [-6.177, 8.518, 11.932], [-3.872, 10.177, 12.251], [-4.005, 4.746, 12.303], [-2.151, 7.536, 12.53], [-1.719, 10.023, 14.127], [-5.851, 7.091, 14.27], [-3.282, 5.774, 14.656], [0.595, 8.411, 14.805], [-0.684, 4.944, 14.991], [-2.78, 8.229, 16.107], [-4.922, 5.33, 16.768], [-0.533, 6.701, 17.11], [-2.356, 4.036, 17.165], [1.89, 5.241, 17.278], [-0.12, 2.329, 17.29], [0.081, 4.35, 19.167], [2.1, 7.212, 19.172], [-2.198, 5.933, 19.146], [-0.151, 8.68, 19.077], [-5.59, 8.414, 20.064], [-3.594, 11.26, 20.09], [-0.971, 2.94, 21.402], [1.042, 5.801, 21.398], [-4.422, 5.425, 22.298], [-2.402, 8.306, 22.326], [-6.603, 7.01, 22.306], [-4.62, 9.832, 22.313], [1.611, 3.257, 24.196], [3.648, 6.086, 24.194], [-1.978, 10.154, 24.399], [-4.049, 7.29, 24.41], [0.317, 8.495, 24.903], [-1.718, 5.657, 24.5]]}, "structure_relaxed_in_r2scan": {"lattice_angstrom": [[4.002, 5.714, 0.0], [-8.004, 5.714, 0.0], [-2.538, 1.261, 42.684]], "species": ["Te", "Te", "Nb", "Nb", "Te", "In", "Te", "Te", "In", "P", "P", "In", "In", "P", "P", "Ga", "Ga", "P", "P", "Ga", "In", "In", "In", "P", "P", "P", "Ga", "P", "Ga", "P", "Ga", "P", "P", "In", "P", "In", "P", "In", "Ga", "P", "Ga", "P", "Ga", "P", "P", "In", "P", "In", "P", "In", "Ga", "P", "Ga", "P", "Ga", "P", "P", "In", "P", "In", "P", "In", "Ga", "P", "Ga", "P", "Ga", "P", "P", "P", "P", "In", "In", "In", "Ga", "Ga", "P", "Ga", "P", "P", "P", "In", "In", "Te", "P", "In", "Nb", "Te", "Nb", "Te", "Te", "Te", "Te", "Nb", "Nb", "Te", "Te", "Nb", "Nb", "Te", "Te", "Te", "Te", "Te", "Te", "Te", "Te", "Nb", "Nb", "Te", "Te", "Nb", "Nb", "Te", "Te"], "cartesian_positions_angstrom": [[-3.108, 5.035, -16.23], [-1.001, 7.876, -16.247], [-0.713, 3.787, -16.12], [1.0, 6.033, -16.079], [1.977, 3.373, -15.107], [-7.201, 5.273, -14.666], [-1.341, 1.739, -14.28], [-0.69, 5.695, -13.752], [-5.947, 8.737, -12.21], [-4.009, 4.555, -12.186], [-3.919, 10.195, -12.032], [-2.165, 2.905, -11.849], [-1.906, 8.787, -11.638], [-0.054, 4.34, -11.754], [-6.008, 7.077, -10.178], [-4.058, 5.664, -10.094], [-3.968, 11.426, -10.025], [1.993, 6.978, -9.962], [-2.028, 6.962, -9.962], [-0.005, 5.724, -9.865], [-5.979, 8.535, -8.077], [-2.027, 2.862, -7.999], [-2.017, 8.58, -7.986], [-4.023, 4.429, -8.021], [-4.002, 10.141, -8.004], [0.007, 4.364, -7.944], [-4.002, 5.714, -6.003], [-2.001, 7.021, -6.003], [4.002, 5.714, -6.003], [-6.003, 7.021, -6.003], [0.0, 5.714, -6.003], [2.001, 7.021, -6.003], [-4.002, 4.406, -4.002], [-2.001, 8.57, -4.002], [-4.002, 10.119, -4.002], [2.001, 2.857, -4.002], [0.0, 4.406, -4.002], [-2.001, 2.857, -4.002], [-4.002, 5.714, -2.001], [-2.001, 7.021, -2.001], [4.002, 5.714, -2.001], [-6.003, 7.021, -2.001], [0.0, 5.714, -2.001], [2.001, 7.021, -2.001], [-4.002, 4.406, 0.0], [-2.001, 8.57, 0.0], [-4.002, 10.119, 0.0], [2.001, 2.857, 0.0], [0.0, 4.406, 0.0], [-2.001, 2.857, 0.0], [-4.002, 5.714, 2.001], [-2.001, 7.021, 2.001], [4.002, 5.714, 2.001], [-6.003, 7.021, 2.001], [0.0, 5.714, 2.001], [2.001, 7.021, 2.001], [-4.002, 4.406, 4.002], [-2.001, 8.57, 4.002], [-4.002, 10.119, 4.002], [2.001, 2.857, 4.002], [0.0, 4.406, 4.002], [-2.001, 2.857, 4.002], [-4.002, 5.714, 6.003], [-2.001, 7.021, 6.003], [4.002, 5.714, 6.003], [-6.003, 7.021, 6.003], [0.0, 5.714, 6.003], [2.001, 7.021, 6.003], [-0.007, 4.378, 7.935], [-3.996, 10.132, 8.005], [-4.004, 4.394, 8.045], [-5.993, 8.597, 7.958], [-2.014, 2.824, 8.04], [-2.001, 8.561, 8.045], [0.006, 5.608, 9.936], [-3.975, 11.513, 9.938], [-5.96, 7.01, 9.912], [-4.0, 5.676, 10.085], [-1.973, 6.95, 10.013], [1.971, 7.02, 10.103], [0.048, 4.504, 11.973], [-2.061, 3.109, 11.948], [-6.158, 8.509, 11.897], [-3.885, 10.188, 12.287], [-3.95, 4.772, 12.367], [-2.172, 7.568, 12.464], [-1.716, 9.942, 14.189], [-5.912, 7.03, 14.216], [-3.278, 5.889, 14.704], [0.612, 8.346, 14.881], [-0.74, 4.969, 14.996], [-2.812, 8.232, 16.196], [-4.913, 5.318, 16.783], [-0.517, 6.708, 17.148], [-2.375, 4.005, 17.25], [1.897, 5.248, 17.203], [-0.114, 2.342, 17.232], [0.083, 4.349, 19.126], [2.129, 7.182, 19.173], [-2.201, 5.932, 19.195], [-0.116, 8.656, 19.179], [-5.599, 8.435, 20.039], [-3.58, 11.271, 20.047], [-0.939, 2.952, 21.368], [1.043, 5.796, 21.37], [-4.442, 5.447, 22.211], [-2.422, 8.355, 22.233], [-6.634, 7.035, 22.252], [-4.656, 9.871, 22.262], [1.607, 3.264, 24.191], [3.618, 6.12, 24.182], [-2.035, 10.21, 24.299], [-4.08, 7.328, 24.283], [0.299, 8.563, 24.86], [-1.723, 5.716, 24.394]]}}], "notes_on_the_results": {"notes": ["the search could add or remove atoms at the chemical potentials given, as if from a reservoir, and the interface energy includes what that gained; had the two crystals been their only source, with pure elements left over or the alloy's proportions shifted, the same cells would give 0.81 J/m², or less if those elements reacted in turn"]}, "run_times": ["structure search with the learned potential PET-MAD, 2 runs (115 to 167 atoms): 589 to 740 s each on 16 vCPUs (AMD EPYC).", "r²SCAN relaxation in our DFT code, 2 runs (115 to 167 atoms): 176 to 1,316 s each on 16 vCPUs (AMD EPYC, Intel Xeon).", "r²SCAN single point in our DFT code (167 atoms): 934 s on 60 vCPUs (Intel Xeon).", "r²SCAN single point in our DFT code (115 atoms): 149 s on 16 vCPUs (AMD EPYC)."]}